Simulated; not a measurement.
{"formula": "AlWO4", "space_group": "C2/m", "property": "effective masses", "method": {"name": "r²SCAN+U without spin–orbit coupling or phonons, as the bare bands' conductivity masses, averaged over each edge's carriers at 300 K", "program": "The DFT code and BoltzTraP2 26.3.1"}, "notes": ["A carrier's mass is the harmonic mean over directions.", "The distance to the next band is the least at one k-point, among the states within 0.1 eV of the edge.", "Spin–orbit coupling on its heavy atoms can change the masses markedly.", "Values are capped at 50 mₑ. A heavier mass is only rough, and the interpolation's noise can make it far too light.", "Coordinates of k are in the reciprocal axes of the conventional cell.", "The remaining notes are on the crystal's structure and ground state.", "In our tests on oxides, the gap in r²SCAN with a U missed measured ones by 0.5 eV on average, and was about as often too wide as too narrow."], "caution": "Some of these results are doubtful; see the notes after them.", "structure": {"cell": {"a": 9.114, "b": 5.726, "c": 4.562, "beta": 92.34}, "sites": [["Al", "4i", 0.2393, 0, 0.5108], ["W", "4g", 0, 0.2721, 0], ["O", "4i", 0.0973, 0, 0.8007], ["O", "4i", 0.385, 0, 0.2221], ["O", "8j", 0.1506, 0.2544, 0.3027]], "relaxed_in": "r²SCAN+U (U = 3 eV on W)", "starting_structure": "a measured one from the Crystallography Open Database"}, "values": {"electron_mass_mₑ": 3.8, "electron_masses_by_direction_mₑ": {"at 18° from c": 2.5, "at 18° from the normal to the bc plane": 4.6, "along b": 6.0}, "electron_density_of_states_mass_mₑ": 7.8, "effective_density_of_conduction_states_at_300_K_per_cm3": 5.4e+20, "conduction_bottom_at": "near k = (0, 0.24, 0.5)", "distance_to_the_next_conduction_band_eV": 0.66, "hole_mass_mₑ": 10, "hole_masses_by_direction_mₑ": {"at 40° from a": 6.2, "along b": 8.3, "at 40° from the normal to the ab plane": "over 50"}, "hole_density_of_states_mass_mₑ": 21, "effective_density_of_valence_states_at_300_K_per_cm3": 2.4e+21, "valence_top_at": "near k = (0.83, 0.17, −0.17)", "distance_to_the_next_valence_band_eV": 0.72}, "ground_state": {"method": "r²SCAN+U", "program": "dft", "energy_above_hull_meV_per_atom": 0, "magnetic_order": "none"}, "notes_on_the_results": {"notes": ["Holes, whose edge lies at a point near k = (0.83, 0.17, −0.17): 6.23 mₑ at 40° from a, 8.30 along b and 59 at 40° from the normal to the ab plane, with a harmonic mean of 10.1. Their density-of-states mass, with all bands and valleys, is 21.0 mₑ. At the edge's own wavevector, the next band lies 1.41 eV lower. Among the states within 0.1 eV of the edge, that vertical distance falls to about 0.72 eV.", "HSE06 puts the valence top near k = (0.5, 0, −0.36), so the holes' masses may differ from these.", "The remaining notes are on the crystal's structure and ground state.", "Two compounds that might be among its lowest competing phases, W₈O₂₁ (from the Materials Project, space group Pbam, with 116 atoms in its primitive cell) and W₂₅O₇₃ (from the Materials Project, space group P2/c, with 196 atoms in its primitive cell), went uncalculated, so the energy above the hull may be too low."], "on_the_method": {"known_error": "We have no test on bands as narrow as its electrons' and holes', whose masses depend strongly on the functional and the U, and whose real carriers often hop as small polarons."}}, "run_times": {"this_property": ["r²SCAN+U single point with band energies, 5 runs (12 atoms, 320 k-points): from 8 s (bands at 117 k-points) to 12 s (bands at 320 k-points) on 16 vCPUs, summing to 48 s.", "r²SCAN+U single point with band energies (12 atoms, 320 k-points, bands at 2 k-points): 11 s on 4 vCPUs (AMD EPYC).", "BoltzTraP2, band interpolation and Boltzmann transport (12 atoms, 2 bands, 468 irreducible k-points): 7 s on 4 vCPUs (AMD EPYC).", "Together these used 14 vCPU-minutes."]}}